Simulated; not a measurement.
{"formula": "C18H10CuN4O4", "space_group": "P-1", "property": "band gap", "method": {"name": "HSE06, without phonons or spin–orbit coupling", "program": "dft", "known_error": "In our tests on nine magnetic oxides of copper, HSE06's gap was always wider than the measured one, by 1.4 eV on average."}, "notes": ["Excitations within a partly filled d shell can absorb light far below this gap.", "Coordinates of k are in the reciprocal axes of the conventional cell.", "The remaining notes are on the crystal's structure and ground state.", "r²SCAN binds monovalent Cu in oxides too weakly against divalent Cu and the metal, by about 0.1 eV for each Cu atom in our test against measurement. So it makes Cu₂O unstable against CuO and Cu, though the real one is stable.", "r²SCAN+rVV10 can choose the wrong magnetic order, or give one to a crystal that really has none."], "caution": "The crystal's structure or ground state is in some doubt; see the notes after the results.", "structure": {"cell": {"a": 6.726, "b": 8.203, "c": 13.699, "alpha": 103.65, "beta": 95.37, "gamma": 93.64}, "sites": [["Cu", "2i", 0.0989, 0.5311, 0.4053], ["C", "2i", 0.0162, 0.5798, 0.8034], ["C", "2i", 0.0199, 0.1969, 0.4484], ["C", "2i", 0.0175, 0.0829, 0.5174], ["C", "2i", 0.0306, 0.7187, 0.9834], ["C", "2i", 0.0506, 0.8504, 0.1502], ["C", "2i", 0.1266, 0.0752, 0.8688], ["C", "2i", 0.1148, 0.6097, 0.9012], ["C", "2i", 0.1488, 0.2071, 0.0354], ["C", "2i", 0.169, 0.3492, 0.2151], ["C", "2i", 0.2567, 0.4128, 0.7361], ["C", "2i", 0.2518, 0.2416, 0.137], ["C", "2i", 0.2908, 0.5313, 0.9145], ["C", "2i", 0.3614, 0.4304, 0.8317], ["C", "2i", 0.3795, 0.7953, 0.406], ["C", "2i", 0.4295, 0.1721, 0.1622], ["C", "2i", 0.4242, 0.3259, 0.3346], ["C", "2i", 0.485, 0.7847, 0.7385], ["C", "2i", 0.4976, 0.043, 0.5477], ["O", "2i", 0.0197, 0.8547, 0.6435], ["O", "2i", 0.0721, 0.356, 0.4938], ["O", "2i", 0.32, 0.7094, 0.4671], ["O", "2i", 0.338, 0.7555, 0.3128], ["N", "2i", 0.0885, 0.4847, 0.7221], ["N", "2i", 0.1286, 0.7479, 0.0768], ["N", "2i", 0.2261, 0.1028, 0.9599], ["N", "2i", 0.2558, 0.3901, 0.3113], ["H", "2i", 0.0442, 0.1373, 0.5982], ["H", "2i", 0.1848, -0.0091, 0.8067], ["H", "2i", 0.1293, 0.8743, 0.2258], ["H", "2i", 0.3114, 0.3396, 0.6689], ["H", "2i", 0.3667, 0.5535, 0.9903], ["H", "2i", 0.3462, 0.8313, 0.7144], ["H", "2i", 0.4109, -0.009, 0.5979], ["H", "2i", 0.4961, 0.0867, 0.1036], ["H", "2i", 0.497, 0.3666, 0.8371], ["H", "2i", 0.4885, 0.36, 0.4131]], "relaxed_in": "r²SCAN+rVV10", "starting_structure": "a measured one from the Crystallography Open Database"}, "values": {"band_gap_eV": 3.56, "gap_type": "indirect", "valence_top_at": "Γ", "conduction_bottom_at": "zone-boundary point k = (0.5, 0, −0.5)", "least_direct_gap_eV": 3.61, "least_direct_gap_at": "zone-boundary point k = (0.5, −0.5, 0)", "sizes_of_the_largest_moments_within_atomic_spheres_μB": {"Cu": 0.75}}, "ground_state": {"method": "r²SCAN+rVV10", "program": "dft", "energy_above_hull_meV_per_atom": 247, "band_gap_eV": 1.67, "magnetic_order": "antiferromagnetic"}, "notes_on_the_results": {"notes": ["The remaining notes are on the crystal's structure and ground state.", "The crystal's relaxation moved far from the starting structure."]}, "run_times": {"this_property": ["HSE06 single point with band energies (74 atoms, 12 k-points, bands at 9 k-points, spin-polarised): 2.7 min on 32 vCPUs (AMD EPYC)."]}}